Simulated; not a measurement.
{"formula": "Zr2Mn12P7", "space_group": "P-6", "property": "relaxed structure and formation energy", "method": {"name": "r²SCAN", "program": "dft", "known_error": "On magnetic metals in our tests, it missed measured formation enthalpies by 0.08 eV per atom and volumes by 2% on average. Its competing phases and elements may have used any of our builds. Put on one zero, their energies agreed within 0.13 meV per atom in nine of ten, but about one magnetic run in fifty ended in another state."}, "notes": ["A learned potential took the relaxation's first steps, and DFT finished it. No distortion of lower symmetry was looked for, except any that an order of spins or orbitals brings, so the crystal may be unstable against one.", "The hull is built from a list of measured and predicted phases of these elements, in the same method. Most of those were relaxed by a learned potential and then loosely by DFT, which in a few left the potential's cell as it was.", "In our tests the cohesive energies of 22 transition metals missed by 0.4 eV per atom on average, and a compound carries its elements' errors in proportion.", "The states at the Fermi level are averaged over about 0.1 eV.", "A label such as Zr1 counts that element's sites, in the structure's order.", "Our list of phases has no other structure of this formula, so none was compared.", "r²SCAN can give a metal moments that are too large, or that the real one lacks, and can choose the wrong order.", "r²SCAN's large moments on Mn made several metals' volumes over 5% too large in our tests."], "caution": "Some of these results are doubtful; see the notes after them.", "values": {"formation_energy_eV_per_atom": -0.74, "energy_above_hull_meV_per_atom": 0, "cohesive_energy_eV_per_atom": 4.26, "band_gap_eV": 0.0, "states_at_fermi_level_per_eV_per_atom": 0.36, "unenhanced_sommerfeld_coefficient_mJ_per_K2_per_mol_of_atoms": 0.86, "density_g_per_cm3": 6.4, "volume_Å3_per_atom": 13.08, "magnetic_order": "antiferromagnetic", "kind_of_order_is_decided_in_this_method": true, "net_moment_μB_per_formula_unit": 0.0, "dimensions_of_bonding": 3, "is_polar": false, "nearest_neighbours_Å": {"Mn–P": 2.29, "Zr–P": 2.77}, "neighbours": {"Zr1 and Zr2": "6 P at 2.77 Å, 12 Mn at 3.06 to 3.57 Å and 2 Zr at 3.55 Å [ZrP₆ trigonal prism]", "Mn1 and Mn3": "4 P at 2.31 to 2.37 Å, 5 Mn at 2.58 to 2.79 Å and 3 Zr at 3.06 to 3.24 Å [MnP₄ tetrahedron, angles 97 to 115°]", "Mn2": "4 P (1 at 2.29, 2 at 2.34 and 1 at 2.38 Å), 7 Mn at 2.58 to 2.79 Å and 1 Zr at 3.19 Å [MnP₄ tetrahedron, angles 98 to 117°]", "Mn4": "5 P (1 at 2.50, 2 at 2.54 and 2 at 2.60 Å) and 7 Mn (2 at 2.75, 1 at 2.76 and 4 at 2.79 Å)", "P1": "9 Mn (3 at 2.29 and 6 at 2.60 Å)", "P2": "7 Mn at 2.31 to 2.54 Å and 2 Zr at 2.77 Å", "P3": "7 Mn at 2.33 to 2.50 Å and 2 Zr at 2.77 Å"}, "lowest_mixture_of_other_formulas": [{"formula": "ZrMn5P3", "space_group": "P2_1/m", "share_of_atoms": 0.857, "formation_energy_eV_per_atom": -0.767, "structure_is_by_analogy": true}, {"formula": "Mn2P", "space_group": "Pnma", "share_of_atoms": 0.143, "formation_energy_eV_per_atom": -0.553, "structure_is_by_analogy": true}], "energy_above_that_mixture_meV_per_atom": -4}, "structure": {"cell": {"a": 9.447, "c": 3.554}, "sites": [["Zr", "1a", 0, 0, 0], ["Zr", "1d", "1/3", "2/3", 0.5], ["Mn", "3j", 0.0977, 0.3817, 0], ["Mn", "3j", 0.3882, 0.2204, 0], ["Mn", "3k", 0.055, 0.767, 0.5], ["Mn", "3k", 0.5327, 0.1024, 0.5], ["P", "1e", "2/3", "1/3", 0], ["P", "3j", 0.0891, 0.6223, 0], ["P", "3k", 0.2439, 0.0454, 0.5]], "relaxed_in": "r²SCAN", "before_relaxation": {"source": "a calculated one from the Alexandria database", "space_group": "P-6", "cell": {"a": 9.158, "c": 3.568}, "sites": [["Zr", "1a", 0, 0, 0], ["Zr", "1d", "1/3", "2/3", 0.5], ["Mn", "3j", 0.0938, 0.3836, 0], ["Mn", "3j", 0.3873, 0.2135, 0], ["Mn", "3k", 0.0615, 0.772, 0.5], ["Mn", "3k", 0.541, 0.1028, 0.5], ["P", "1e", "2/3", "1/3", 0], ["P", "3j", 0.0816, 0.6243, 0], ["P", "3k", 0.255, 0.0526, 0.5]]}}, "notes_on_the_results": {"notes": ["Through its 6 P, each Zr shares faces with 2 Zr, edges with 12 Mn, and corners with 18 Mn. Through their 4 P, Mn1 and Mn3 each share edges with 3 Zr and 5 Mn, and corners with 2 Zr and 14 Mn (Mn–P–Mn 97 to 140°). Through its 4 P, Mn2 shares edges with 1 Zr and 7 Mn, and corners with 4 Zr and 12 Mn (Mn–P–Mn 99 to 140°). Through its 5 P, Mn4 shares edges with 1 Zr and 11 Mn, and corners with 4 Zr and 12 Mn (Mn–P–Mn 111 to 137°).", "The formation energy is relative to ω-Zr (lower in r²SCAN than its usual form), antiferromagnetic δ-Mn (lower in r²SCAN than its usual form) and black P (measured enthalpies usually start from red P or else from white P, which lies higher).", "The Mn₂P in the mixture lies 18 meV per atom below a measured form, which is in space group P-62m (COD 1539073).", "The relaxed crystal is itself among the listed phases, one built by analogy with a form of Zr₂Fe₁₂P₇.", "A non-collinear magnetic order, of which none was calculated, is likely to be lower.", "In its magnetic order, a distortion strains the crystal by up to 0.2% and shifts atoms by up to 0.05 Å, which is averaged out in the structure that is given."]}, "run_times": {"relaxation_and_ground_state": ["The learned potential PET-OMat, first guess at the structure, which DFT may not use (21 atoms): 12 s on 4 vCPUs (AMD EPYC).", "r²SCAN single point (21 atoms, 63 k-points, spin-polarised): 38 s on 4 vCPUs (AMD EPYC).", "r²SCAN single point, 44 runs (spin-polarised): from 14 s (21 atoms, 176 k-points, light settings) to 2.2 min (42 atoms, 160 k-points) on 16 vCPUs (AMD EPYC), summing to 34 min.", "r²SCAN relaxation, 7 runs (spin-polarised): from 31 s (21 atoms, 176 k-points, 6 steps) to 1.9 min (42 atoms, 84 k-points, 6 steps) on 16 vCPUs (AMD EPYC), summing to 7.4 min.", "r²SCAN single point with band energies (42 atoms, 160 k-points, bands at 148 k-points, spin-polarised): 4.8 min on 16 vCPUs (AMD EPYC).", "Together these used 12 vCPU-hours."]}}